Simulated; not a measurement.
{"formula": "Ca8AuGa2", "space_group": "C2/m", "property": "relaxed structure and formation energy", "method": {"name": "r²SCAN", "program": "dft", "known_error": "On alloys and other crystals with few anions or none in our tests, it missed measured formation enthalpies by 0.05 eV per atom and volumes by 1.5% on average. Its competing phases and elements may have used any of our builds. Put on one zero, their energies agreed within 0.13 meV per atom in nine of ten, but about one magnetic run in fifty ended in another state."}, "notes": ["A learned potential took the relaxation's first steps, and DFT finished it. No distortion of lower symmetry was looked for, except any that an order of spins or orbitals brings, so the crystal may be unstable against one.", "The values with spin–orbit coupling rest on a further run, with no atom moved. All the others leave it out.", "The hull is built from a list of measured and predicted phases of these elements, in the same method. Most of those were relaxed by a learned potential and then loosely by DFT, which in a few left the potential's cell as it was.", "In our tests the cohesive energies of 22 transition metals missed by 0.4 eV per atom on average, and a compound carries its elements' errors in proportion.", "The states at the Fermi level are averaged over about 0.1 eV.", "A label such as Ca1 counts that element's sites, in the structure's order.", "The formation energy is relative to fcc Ca, fcc Au and α-Ga.", "Our list of phases has no other structure of this formula, so none was compared."], "values": {"formation_energy_eV_per_atom": -0.39, "energy_above_hull_meV_per_atom": 26, "cohesive_energy_eV_per_atom": 2.73, "band_gap_eV": 0.0, "states_at_fermi_level_per_eV_per_atom": 0.55, "unenhanced_sommerfeld_coefficient_mJ_per_K2_per_mol_of_atoms": 1.3, "density_g_per_cm3": 3.25, "volume_Å3_per_atom": 30.55, "magnetic_order": "none", "formation_energy_with_spin_orbit_eV_per_atom": -0.395, "band_gap_with_spin_orbit_eV": 0.0, "states_at_fermi_level_with_spin_orbit_per_eV_per_atom": 0.54, "dimensions_of_bonding": 3, "is_polar": false, "nearest_neighbours_Å": {"Ca–Ga": 3.04, "Ca–Au": 3.14}, "neighbours": {"Ca1": "1 Au at 3.15 Å, 2 Ga at 3.35 Å and 10 Ca at 3.57 to 4.09 Å", "Ca2": "3 Ga (1 at 3.11 and 2 at 3.26 Å), 1 Au at 3.19 Å and 6 Ca (1 at 3.54, 4 at 3.55 and 1 at 3.58 Å)", "Ca3": "3 Ga (1 at 3.04 and 2 at 3.35 Å) and 8 Ca at 3.54 to 3.76 Å", "Ca4": "1 Ga at 3.10 Å, 2 Au at 3.14 Å and 5 Ca (1 at 3.51, 2 at 3.55 and 2 at 3.59 Å)", "Au": "8 Ca (4 at 3.14, 2 at 3.15 and 2 at 3.19 Å) [cube]", "Ga": "9 Ca at 3.04 to 3.35 Å"}, "lowest_mixture_of_other_formulas": [{"formula": "Ca28Ga11", "space_group": "Imm2", "share_of_atoms": 0.645, "formation_energy_eV_per_atom": -0.362, "structure_is_from": "the Materials Project"}, {"formula": "Ca5Au2", "space_group": "C2/c", "share_of_atoms": 0.318, "formation_energy_eV_per_atom": -0.573, "structure_is_from": "the Materials Project"}, {"formula": "Ca", "share_of_atoms": 0.037}], "energy_above_that_mixture_meV_per_atom": 26}, "structure": {"cell": {"a": 18.742, "b": 5.203, "c": 7.247, "beta": 107.98}, "sites": [["Ca", "4i", 0.0962, 0, 0.4412], ["Ca", "4i", 0.1648, 0, 0.9605], ["Ca", "4i", 0.2929, 0, 0.6888], ["Ca", "4i", 0.4687, 0, 0.2044], ["Au", "2a", 0, 0, 0], ["Ga", "4i", 0.317, 0, 0.2924]], "relaxed_in": "r²SCAN", "before_relaxation": {"source": "a calculated one from the Alexandria database", "space_group": "C2/m", "cell": {"a": 18.721, "b": 5.251, "c": 7.262, "beta": 107.83}, "sites": [["Ca", "4i", 0.0963, 0, 0.443], ["Ca", "4i", 0.1642, 0, 0.961], ["Ca", "4i", 0.2936, 0, 0.6896], ["Ca", "4i", 0.4696, 0, 0.2075], ["Au", "2a", 0, 0, 0], ["Ga", "4i", 0.3168, 0, 0.2914]]}}, "notes_on_the_results": {"notes": ["The relaxed crystal is itself among the listed phases, one from Alexandria.", "No moments survive from a start with parallel spins."]}, "run_times": {"relaxation_and_ground_state": ["The learned potential PET-MAD, first guess at the structure, which DFT may not use (11 atoms): 12 s on 4 vCPUs (AMD EPYC).", "r²SCAN single point, 2 runs (11 atoms): 14 s (120 k-points, light settings) and 34 s (36 k-points, spin-polarised) on 4 vCPUs (AMD EPYC).", "r²SCAN single point, 2 runs (11 atoms): 13 s (315 k-points) and 16 s (120 k-points, spin-polarised, light settings) on 16 vCPUs (AMD EPYC).", "r²SCAN relaxation (11 atoms, 135 k-points, 4 steps): 16 s on 16 vCPUs (AMD EPYC).", "r²SCAN single point with band energies (11 atoms, 144 k-points, bands at 216 k-points): 21 s on 16 vCPUs (AMD EPYC).", "r²SCAN single point with density of states (11 atoms, 72 k-points, 576-point k-mesh for the density of states): 11 s on 16 vCPUs (AMD EPYC).", "r²SCAN+SOC single point with density of states (11 atoms, 72 k-points, 576-point k-mesh for the density of states): 54 s on 16 vCPUs (AMD EPYC).", "Together these used 39 vCPU-minutes."]}}